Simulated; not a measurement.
{"formula": "K3CrBr6", "space_group": "P2_1/c", "property": "band gap", "method": {"name": "HSE06, without phonons or spin–orbit coupling", "program": "dft", "known_error": "In our tests on 44 magnetic insulators of 3d metals, HSE06 missed the measured gap, mostly an edge of absorption, by 0.7 eV on average, and was usually too wide."}, "notes": ["The least direct gap is taken within one spin.", "Excitations within a partly filled d shell can absorb light far below this gap.", "Coordinates of k are in the reciprocal axes of the conventional cell.", "The remaining notes are on the crystal's structure and ground state.", "r²SCAN+U+rVV10 can choose the wrong magnetic order, or give one to a crystal that really has none."], "caution": "The crystal's structure or ground state is in some doubt; see the notes after the results.", "values": {"band_gap_eV": 3.29, "gap_type": "between opposite spins", "valence_top_at": "zone-boundary point k = (0.5, 0, −1)", "conduction_bottom_at": "zone-boundary point k = (0.5, 0.5, −0.5)", "least_direct_gap_eV": 3.38, "least_direct_gap_at": "Γ", "sizes_of_the_largest_moments_within_atomic_spheres_μB": {"Cr": 2.93}}, "structure": {"cell": {"a": 7.347, "b": 7.973, "c": 13.052, "beta": 124.38}, "sites": [["K", "2a", 0, 0, 0], ["K", "4e", 0.2883, 0.0882, 0.7547], ["Cr", "2d", 0.5, 0, 0.5], ["Br", "4e", 0.168, 0.0302, 0.2797], ["Br", "4e", 0.2658, 0.6614, 0.0521], ["Br", "4e", 0.4039, 0.2252, 0.0571]], "relaxed_in": "r²SCAN+U+rVV10 (U = 1 eV on Cr)", "starting_structure": "a calculated one from the Alexandria database"}, "ground_state": {"method": "r²SCAN+U+rVV10", "program": "dft", "energy_above_hull_meV_per_atom": 12, "band_gap_eV": 2.37, "magnetic_order": "ferromagnetic", "kind_of_order_is_decided_in_this_method": false}, "notes_on_the_results": {"notes": ["The valence top is in the minority spin, and the conduction bottom in the other.", "The remaining notes are on the crystal's structure and ground state.", "The magnetic order is undecided, since the lowest states are too close to rank with confidence. The spins lie 7.3 Å or more apart and hardly couple, so they would be paramagnetic at all but the lowest temperatures."]}, "run_times": {"this_property": ["HSE06 single point with band energies (20 atoms, 12 k-points, bands at 7 k-points, spin-polarised): 59 s on 16 vCPUs (Intel Xeon)."]}}